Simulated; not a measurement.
{"formula": "Ge3Si2O(PO4)6", "space_group": "P-31c", "property": "vacancy", "of": {"defect": "Si vacancy", "charge": 0}, "method": {"name": "r²SCAN supercell, relaxed in a fixed cell", "program": "dft", "known_error": "In 25 pure metals the vacancy's energy was 0.3 eV from the measured one on average and up to 1.1 eV off, and five vacancies other than O's in compounds with a gap were 0.2 to 1.1 eV too low; no alloy or metallic compound was checked, and of magnetic compounds only two oxides, whose O vacancies were 0.3 and 0.9 eV too high."}, "notes": ["Only the neutral defect was calculated, though in a crystal with a gap a charged one may cost less.", "The remaining notes are on the crystal's structure and ground state.", "The gap in r²SCAN is typically 20 to 30% too narrow, by our tests."], "values": {"formation_energy_with_its_atom_put_in_its_element_eV": null, "element_as": null, "change_of_net_moment_muB": null}, "structure": {"cell": {"a": 7.98, "c": 16.496}, "sites": [["Ge", "2c", "1/3", "2/3", 0.25], ["Ge", "4f", "1/3", "2/3", 0.5241], ["Si", "4e", 0, 0, 0.1531], ["P", "12i", 0.0475, 0.3855, 0.3922], ["O", "2a", 0, 0, 0.25], ["O", "12i", 0.0463, 0.207, 0.8828], ["O", "12i", 0.1155, 0.5405, 0.9105], ["O", "12i", 0.1373, 0.4717, 0.311], ["O", "12i", 0.1988, 0.4445, 0.4592]], "relaxed_in": "r²SCAN", "starting_structure": "a measured one from the Crystallography Open Database"}, "ground_state": {"method": "r²SCAN", "program": "dft", "energy_above_hull_meV_per_atom": 0, "magnetic_order": "none"}, "notes_on_the_results": {"notes": ["Its energy isn't settled. Of the 174 atoms over 5.1 Å away, it moves 1 by more than the 0.5 Å that is allowed. The largest such move is O's 0.68 Å, so the supercell may be too small for it, or the crystal unstable. In a supercell of 216 atoms that repeats every 13.8 Å, the calculation gave 14.90 eV for the vacancy, against Si (space group Fd-3m). A lone vacancy's energy in this crystal may be very different, so nothing here counts as a value. A learned potential (PET-OMat) gave DFT its first guess. Five further starting structures for DFT had a new bond or two between the vacancy's anions, or one anion moved into the empty site. One of the second kind gave the lowest form."]}, "run_times": {"this_property": ["Choice of a supercell: 1 s on 16 vCPUs (AMD EPYC).", "The learned potential PET-OMat, relaxations of a supercell with a vacancy (215 atoms, 1 defect position): 8.8 min on 16 vCPUs (Intel Xeon).", "r²SCAN relaxation in a fixed cell, 11 runs (9 k-points): from 3.9 min (215 atoms, 8 steps) to 23 min (215 atoms, 31 steps) on 16 vCPUs, summing to 2.1 h.", "r²SCAN single point, 18 runs: from 37 s (72 atoms, 27 k-points) to 19 min (215 atoms, 9 k-points, spin-polarised) on 16 vCPUs, summing to 2.1 h.", "Together these used 70 vCPU-hours.", "Its runs, timed or not, include those on the perfect crystal, but not any shared ones behind its element's energy."]}}